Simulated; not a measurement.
{"formula": "Ag2Ga2GeO6", "space_group": "C2/m", "property": "spin–orbit splittings at the band edges", "method": {"name": "r²SCAN with spin–orbit coupling", "program": "dft", "known_error": "In our tests on 11 semiconductors with no atom heavier than tellurium, r²SCAN's split-off energies were typically 5% under the measured ones (in Carrier and Wei, arXiv:cond-mat/0403409), while its gaps are usually too narrow, and its spin splittings have had only one test against measurement (Sakano et al., arXiv:1205.3005)."}, "notes": ["The bands, and so the gap, were made self-consistent with spin–orbit coupling, with no atom moved.", "The crystal has an inversion, which with time reversal keeps every level twofold, so no band's spins are split.", "Coordinates of k are in the reciprocal axes of the conventional cell.", "The remaining notes are on the crystal's structure and ground state.", "r²SCAN puts Cu's and Ag's filled d levels too high, so such a compound's gap is typically 0.8 to 1.5 eV too narrow, and can close."], "values": {"r²SCAN_gap_without_the_coupling_eV": 1.43, "r²SCAN_gap_with_the_coupling_eV": 1.42, "valence_top_at": "near k = (0.13, 0, −0.3)", "conduction_bottom_at": "Γ", "valence_spin_splitting_meV": 0, "valence_spin_splitting_coefficient_α_eV_Å": 0, "conduction_spin_splitting_meV": 0, "conduction_spin_splitting_coefficient_α_eV_Å": 0}, "structure": {"cell": {"a": 5.076, "b": 8.806, "c": 6.344, "beta": 101.43}, "sites": [["Ag", "4g", 0, 0.1659, 0], ["Ga", "4h", 0, 0.3377, 0.5], ["Ge", "2c", 0, 0, 0.5], ["O", "4i", 0.3538, 0, 0.6552], ["O", "8j", 0.1175, 0.1634, 0.3379]], "relaxed_in": "r²SCAN", "starting_structure": "a calculated one from the Alexandria database"}, "ground_state": {"method": "r²SCAN", "program": "dft", "energy_above_hull_meV_per_atom": 53, "magnetic_order": "none"}, "notes_on_the_results": {"notes": ["Without the coupling, neither edge is a threefold level that lies clear of the other bands, so no split-off energy is given."]}, "run_times": {"this_property": ["r²SCAN+SOC single point with band energies (11 atoms, 80 k-points, with a search for the band edges over many further k-points): 9 s on 16 vCPUs (AMD EPYC)."]}}